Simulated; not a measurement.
{"formula": "Y4SbAs2P", "space_group": "P2/m", "property": "orbital make-up of the electronic states", "method": {"name": "r²SCAN+rVV10, with Löwdin's projections of the states", "program": "our DFT code", "known_error": "In our tests on 61 crystals, our DFT code and VASP agreed within 0.05 eV on a centre and 1 point on a share nine times in ten, but another choice of orbitals often changes a share by 10 to 60% of itself, and typically moves a centre by 0.1 eV, or by 0.3 for an early metal's d and 0.7 for a metal's p."}, "notes": ["Our DFT code projects the states on free atoms' orbitals, made orthogonal by Löwdin's method, and our own script averages over energy, so counts and shares are approximate.", "A shell's centre is the mean energy of the middle 80% of its filled states, over all its element's atoms, and its marks are the means around their 10% and 90% points. Its count includes its share of the bonds, so a formally empty shell has one too.", "Energies are from the Fermi level, and states are counted down to −17 eV. A shell may have gaps between its marks, so its centre is a mean and needn't be a level. Weight in a distant band can pull a mark far out, and the centre too.", "Densities of states are of both spins, and are converged to about 5%, except beside narrow peaks and in dips. Those at the Fermi level are averaged over about 0.1 eV, so beside a steep edge they take in its tail.", "The rest of the states lies in shells that aren't named, such as most elements' outer s, or in no orbital, as between the atoms. Most metals' empty p shells aren't projected on, so their neighbours' counts and shares take in part of that weight.", "The d shell of Y is wide enough to take in part of the neighbours' states, so its weight in the filled states and at the Fermi level can be too high.", "These states are calculated without spin–orbit coupling, which would split Sb 5p."], "values": {"filled_shells": {"Y 4d": {"electrons_per_atom": 1.9, "centre_eV": null, "lower_mark_eV": null, "upper_mark_eV": -1.2}, "Sb 5s": {"electrons_per_atom": 1.5, "centre_eV": -9.08, "lower_mark_eV": -9.4, "upper_mark_eV": -8.2}, "Sb 5p": {"electrons_per_atom": 3.8, "centre_eV": -2.13, "lower_mark_eV": -3.6, "upper_mark_eV": -0.9}, "As 4s": {"electrons_per_atom": 1.5, "centre_eV": -10.46, "lower_mark_eV": -10.9, "upper_mark_eV": -9.6}, "As 4p": {"electrons_per_atom": 4.0, "centre_eV": -2.36, "lower_mark_eV": -3.7, "upper_mark_eV": -1.2}, "P 3p": {"electrons_per_atom": 4.0, "centre_eV": -2.3, "lower_mark_eV": -3.6, "upper_mark_eV": -1.2}}, "states_at_the_fermi_level_per_eV_per_atom": 0.087, "mean_states_per_eV_per_atom_in_ranges_from_the_fermi_level": {"−1.5 to 0 eV": 0.38, "−0.3 to 0 eV": 0.082, "0 to 0.3 eV": 0.089, "0 to 1.5 eV": 0.21}, "shares_at_the_fermi_level_percent": {"Y 4d": 54, "As 4p": 20, "Sb 5p": 14, "P 3p": 10, "the rest": 3}, "states_at_the_fermi_level_per_eV_per_atom_of_its_element": {"Y 4d": 0.093, "Sb 5s": 0.0, "Sb 5p": 0.094, "As 4s": 0.0, "As 4p": 0.071, "P 3p": 0.067}}, "structure": {"cell": {"a": 7.184, "b": 4.14, "c": 7.202, "beta": 109.41}, "sites": [["Y", "2m", 0.2511, 0, 0.7408], ["Y", "2n", 0.2587, 0.5, 0.2631], ["Sb", "1a", 0, 0, 0], ["As", "1e", 0.5, 0.5, 0], ["As", "1g", 0.5, 0, 0.5], ["P", "1f", 0, 0.5, 0.5]], "relaxed_in": "r²SCAN+rVV10", "starting_structure": "a calculated one from the Alexandria database"}, "ground_state": {"method": "r²SCAN+rVV10", "program": "our DFT code", "energy_above_hull_meV_per_atom": 42, "magnetic_order": "none"}, "notes_on_the_results": {"notes": ["Part of Y 4d lies far down, among the s bands, which pull its lower mark down to −8.5 eV, and can pull its centre too, which comes out at −2.75 eV, so neither is given as a value.", "Within 1.5 eV of the Fermi level the density of states, per eV and atom and averaged over about 0.1 eV, is highest (0.76) at the lower end of that range. Within 1.5 eV of the Fermi level it is lowest (0.074) at −0.05 eV."]}, "run_times": {"this_property": ["Our DFT code, r²SCAN+rVV10 single point with density of states (8 atoms, 324 k-points, 1,600-point k-mesh for the density of states): 36 s on 16 vCPUs (AMD EPYC)."]}}